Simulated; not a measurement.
{"formula": "K3AgPu2S6", "space_group": "C2/m", "property": "magnetic ground state among collinear orders", "method": {"name": "r²SCAN+rVV10", "program": "dft", "known_error": "On compounds of Ce, Yb and the actinides in our tests, it told rightly whether a magnet has a net moment or is an antiferromagnet in 29 of 41, and gave moments to 30 of 43 that have no magnetic order."}, "notes": ["The moments are spins alone, and a site's is that within a sphere whose radius is about 0.4 of its atom's shortest bond.", "A label such as S1 counts that element's sites, in the structure's order.", "The values with spin–orbit coupling rest on a further run, with no atom moved and the spins started along c. All the others leave it out. A small change in an actinide's spin doesn't show that the coupling matters little.", "A partly filled 5f shell has several states in r²SCAN, and a calculation can end in one that is up to 0.1 eV per atom above the lowest, with another gap and another ranking of the magnetic orders.", "The moments on plutonium are the spins alone, without the orbital moment, which opposes the spin and is usually as large or larger. The real moments on plutonium, and their order, may be quite different, or they may vanish. With five 5f electrons plutonium's real moment is about 1 μB at most, and with six it is zero, so a larger spin here doesn't mean a larger real moment.", "r²SCAN puts the filled 5f levels of plutonium too high and the empty ones too low, so the real gap may be much wider than r²SCAN's."], "caution": "Some of these results are doubtful; see the notes after them.", "values": {"magnetic_order": "ferromagnetic", "kind_of_order_is_decided_in_this_method": false, "net_moment_μB_per_formula_unit": 8.0, "magnetisation_T": 0.31, "site_moments_μB": {"Ag": -0.04, "Pu": 4.05, "S1": -0.1, "S2": -0.09}, "with_spin_orbit": {"sizes_of_spin_moments_μB": {"Pu": 3.84}, "net_spin_moment_μB_per_formula_unit": 7.73}, "without_it_on_the_same_k_points": {"sizes_of_spin_moments_μB": {"Pu": 4.05}, "net_spin_moment_μB_per_formula_unit": 8.0}, "list_of_orders": [{"order": "parallel spins", "energy_meV_per_magnetic_atom": 0}, {"order": "spins opposed in none of the Pu–Pu pairs at 4.02 Å and half at 7.57 Å", "energy_meV_per_magnetic_atom": 0.1}, {"order": "spins opposed in none of the Pu–Pu pairs at 4.02 Å and all at 7.57 Å", "energy_meV_per_magnetic_atom": 0.2}, {"order": "spins opposed in 1/3 of the Pu–Pu pairs at 4.02 Å and none at 7.57 Å", "energy_meV_per_magnetic_atom": 18.3}, {"order": "spins opposed in all of the Pu–Pu pairs at 4.02 Å and all at 7.57 Å", "energy_meV_per_magnetic_atom": 41}]}, "structure": {"cell": {"a": 7.006, "b": 11.98, "c": 7.57, "beta": 107.16}, "sites": [["K", "2a", 0, 0, 0], ["K", "4g", 0, 0.3432, 0], ["Ag", "2d", 0, 0.5, 0.5], ["Pu", "4h", 0, 0.1677, 0.5], ["S", "4i", 0.2188, 0, 0.7004], ["S", "8j", 0.2461, 0.3237, 0.707]], "relaxed_in": "r²SCAN+rVV10", "starting_structure": "a calculated one from the Alexandria database"}, "ground_state": {"method": "r²SCAN+rVV10", "program": "dft", "energy_above_hull_meV_per_atom": 32}, "notes_on_the_results": {"notes": ["By their coarse meshes of k-points, the list's energies can be several meV off.", "The magnetic order is undecided, since the lowest states are too close to rank with confidence. One of them has opposed spins and no net moment, and the values are for another.", "This is the lowest state found from 13 collinear starts. The list's distances and energies, per Pu, are from rougher runs with fewer k-points, on the structure relaxed from parallel spins. With the full k-points, and relaxed only where that promised a gain, the best other state lies 0.1 meV per Pu higher. The best other state turns over less often than the simplest orders do, as with two layers up and two down, or unevenly, as with one spin in four. Against parallel spins, the lowest of the simplest lies at +3.0 meV per Pu with the full k-points. The list leaves out further states, from +18.4 up."]}}